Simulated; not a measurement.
{"title": "Later ligand exchange, on α-cristobalite SiO₂(101) with 4.9 single silanols per nm²: first Sn(NMe₂)₄ binds at O–H and loses NMe₂ as HNMe₂; and in this step the grafted group loses NMe₂ as HNMe₂ to another O–H", "sort": "later ligand exchange", "process": "Steps of this sort occur in a precursor's half-cycle of atomic layer deposition. These molecules and this surface are one of many combinations that were calculated for comparison, and need not be a working process.", "equation": "O–H* + O–Sn(NMe₂)₃* → (O)₂Sn(NMe₂)₂* + HNMe₂", "notation": "A star marks what is bound to the surface. The atoms before a grafted atom count the surface's hydrogens that its ligands have taken, and it may be bonded to more. NMe₂ is dimethylamido.", "surface": "α-cristobalite SiO₂(101) with 4.9 single silanols per nm², carrying the product of O–H* + Sn(NMe₂)₄ → O–Sn(NMe₂)₃* + HNMe₂. Its Sn atom is bonded to one O of the face's own", "molecules": ["Sn(NMe₂)₄, tetrakis(dimethylamido)tin (TDMASn)", "HNMe₂, dimethylamine"], "series": [{"series": "on several surfaces: first Sn(NMe₂)₄ binds at X–H and loses NMe₂ as HNMe₂; and in this step the grafted group loses NMe₂ as HNMe₂ to another X–H", "what_changes": "the surface", "here": "α-cristobalite SiO₂(101) with 4.9 single silanols per nm²"}, {"series": "on α-cristobalite SiO₂(101) with 4.9 single silanols per nm²: first M(NMe₂)₄ binds at O–H and loses NMe₂ as HNMe₂; and in this step the grafted group loses NMe₂ as HNMe₂ to another O–H", "what_changes": "the central atom M", "here": "Sn"}, {"series": "on α-cristobalite SiO₂(101) with 4.9 single silanols per nm²: Sn(NMe₂)₄ loses one NMe₂ after another, the first as it arrives from the gas", "what_changes": "the number of ligands already lost", "here": 1}], "method": {"slab": "The slab was cut from the bulk crystal, with two sheets of tetrahedra. Its lowest layers are held at the bulk's places, and their cut bonds are capped with H. Its top was annealed with the learned potential PET-MAD-S 1.6, and r²SCAN+rVV10 then chose among several forms. The cell has r²SCAN+rVV10's own lattice constants. For this record DFT relaxed all but the 40 held atoms of the slab's 139 (SnSi₃₂C₆H₃₃N₃O₆₄), in a periodic cell of 12.86 by 12.86 Å at 99° (1.63 nm²) that is 25 Å high. Any DFT that went into making the slab beforehand, as for its lattice constants, was done in our DFT code, another plane-wave PAW code.", "dft": "Plane-wave PAW DFT in VASP 6.6.1, with a cutoff of 500 eV, the Γ point alone, Gaussian smearing of 0.01 eV and a dipole correction. Each gas is one molecule in a box, at the same cutoff. The PAW datasets are VASP's C_GW_new, H_GW, N_GW_new, O_GW_new, Si and Sn_d, whose projectors are applied in real space on slabs. Structures were converged on r²SCAN+rVV10's own forces, to 0.03 eV/Å unless a doubt says otherwise, by our optimiser, in which a learned potential only chooses the next point. Each energy is then a single point from a fresh start, with its total moment held at a whole number. Where a closed shell on a slab had orbitals that polarise easily, or a narrow gap, a start with opposed moments was tried too, and a triplet if that won, if the gap was narrow or, in r²SCAN+rVV10, if one atom had filled and empty levels close together. A molecule with a small gap was tried at other total moments. Other methods began from r²SCAN+rVV10's moments, and on a slab kept an open shell's total. The lowest state is given, and that search can miss a lower one. The values in HSE06-D3(BJ), rev-vdW-DF2 and RPBE are such single points on r²SCAN+rVV10's structures, and not those methods' own minima or saddles. RPBE has no dispersion term, so can put a state that dispersion binds, as it does a large adsorbed molecule, far too high. Short launches in RPBE start each run, seed its spins, and print the charges of r²SCAN+rVV10's orbitals, which they then hold still. Their energies and forces, of which VASP can warn, aren't used.", "search": "Paths were searched with the potential PET-MAD (PET-MAD-S 1.6, learned from r²SCAN without spin), with D3(BJ) added. From 18 choices of reacting atoms it relaxed 224 poses with the bonds half made, tried to climb from 33 of them to saddles, and drove the bonds from 20 other starts, and found 43 paths, repeats included. The choices were of these sorts: at an OH bonded to one Si, with that group's own hydrogen; at an OH bonded to one Si, with the proton of a neighbour, an OH bonded to one Si. A second learned potential made 184 further searches for saddles. 10 of the lowest paths were then tried in DFT. The record gives one that runs downhill from the gas if there is one, and otherwise the lowest, preferring those without side reactions. Each saddle has a negative curvature in DFT, and was followed down on both sides. A lower path, or another reaction altogether, may exist.", "clusters": "A value “on a cluster” is the slab's in HSE06-D3(BJ), plus the named method's less HSE06-D3(BJ)'s on C2H19N3O3Si2Sn, which is cut from each structure around the reacting atoms, with H on its 11 cut bonds. A gas is its own cluster. Those runs are PySCF's, all-electron and scalar-relativistic (X2C), with density fitting and no counterpoise correction. The functionals are in x2c-TZVPPall with added diffuse functions, and the VV10 and rVV10 terms are evaluated on densities that were converged without them. Whatever the cluster leaves out, such as most of a molecule's binding by dispersion, stays the hybrid's. In six other cases, ωB97M-V's values on a cluster lay a mean 0.07 eV (6%) from its values on the whole slab in our DFT code, mostly binding more, and 0.19 eV (25%) for one adsorption.", "zero_point_terms": "They are harmonic, from the vibrations of 16 atoms at and around the reacting bonds, with all the others held. Each is for r²SCAN+rVV10's own states, and needn't suit a method whose value is between others. DFT's are from central differences of 0.03 Å, which soften the turning of an X–H, so that a free H₂'s or HF's reads up to about 200i cm⁻¹. "}, "known_errors": ["This sort of step missed our check against measurements. Against 4 measured apparent activation energies, of silanes with silica's OH and of water with Al–CH₃, with zero-point terms added, r²SCAN+rVV10 was off by 0.27 eV on average (31% of their mean size), and too low in 2. On the same structures the error was 0.26 eV (30%) in HSE06-D3(BJ), 0.28 eV (33%) in rev-vdW-DF2, 0.48 eV (56%) in RPBE. Of 5 differences over 0.3 eV between those cases, r²SCAN+rVV10 had the right sign in 3, and was off by 0.45 eV (55%) on average. One reference was measured in supercritical CO₂, and one is our slope through two measured rates. No barrier of a metal precursor, or on a nitride, was checked. As a rough test of energies, one molecule's ligand exchanges in r²SCAN+rVV10 released this share of a whole cycle's measured heat, which includes the film's condensation: 72% for Al₂O₃. These checks, and any counts of repeated searches, are from calculations in our DFT code, another code. On our DFT code's structures for 81 cases, VASP's barriers and energies differed from that code's by a mean 0.016 eV in r²SCAN+rVV10 (1.4% of their mean size), by 0.009 eV or less in HSE06-D3(BJ) and RPBE (under 1%), and by 0.031 eV in rev-vdW-DF2 (3%). In the 38 quickest of 64 cases that were repeated whole, r²SCAN+rVV10's values differed by a median 0.013 eV (1%). But three of those searches ended with another path or site, and had values up to fourfold, or 1.5 eV, apart.", "In 97 random steps of this kind, searched with one potential, a second search with twice the tries found a path more than 0.1 eV lower, or one with no barrier, in 16, where barriers averaged 0.9 eV. Three slower ones hadn't ended, and neither search can find a mechanism that wasn't among its routes.", "In our DFT code, a finer k-mesh moved barriers and reaction energies by under 0.01 eV on average (under 1%), and by 0.17 eV at most.", "Energies are electronic ones, extrapolated to no smearing, with no zero-point, thermal or entropy terms and no spin–orbit coupling. They hold for this slab and coverage, and the slab's size wasn't varied for this case."], "doubts": ["Some of these results are doubtful; see the notes after them."], "reacting_bonds": {"site_and_mechanism": "at an OH bonded to one Si, with that group's own hydrogen", "bonds_to_form": ["H109–N132", "Sn112–O105"], "bonds_to_break": ["O105–H109"], "bonds_free_to_break_or_stay": ["Sn112–N132"]}, "outcome": "One saddle was found on the path. The path's largest rise is from the path's end to the products apart.", "values": [{"quantity": "barrier, for a later part of the step", "definition": "The energy of the saddle less that of the surface before the step. The path itself starts 0.06 eV above the latter, and no barrier between those two was calculated.", "eV": {"r²SCAN+rVV10": 0.09, "HSE06-D3(BJ)": 0.26, "rev-vdW-DF2": 0.1, "RPBE": 0.42, "ωB97M-V on a cluster": 0.11}, "agreement": "The slab's 3 methods with dispersion span 0.17 eV.", "zero_point_term_to_add_eV": {"r²SCAN+rVV10": 0.07}}, {"quantity": "reverse barrier, for a part of the step", "definition": "The energy of the saddle less that of the path's end.", "eV": {"r²SCAN+rVV10": 0.37, "HSE06-D3(BJ)": 0.33, "rev-vdW-DF2": 0.26, "RPBE": 0.26, "ωB97M-V on a cluster": 0.38}, "agreement": "The slab's 3 methods with dispersion span 0.11 eV, or 30% of r²SCAN+rVV10's value.", "zero_point_term_to_add_eV": {"r²SCAN+rVV10": -0.03}}, {"quantity": "largest rise", "definition": "Each method's own largest rise from one state to a later one, between the reactants and the products, among the states that it calculated. In r²SCAN+rVV10 it's from the path's end to the products apart.", "eV": {"r²SCAN+rVV10": 0.32, "HSE06-D3(BJ)": 0.26, "rev-vdW-DF2": 0.23, "RPBE": 0.42, "ωB97M-V on a cluster": 0.21}, "agreement": "The slab's 3 methods with dispersion span 0.09 eV, or 28% of r²SCAN+rVV10's value.", "zero_point_term_to_add_eV": {"r²SCAN+rVV10": -0.09}}, {"quantity": "reaction energy", "definition": "The energy of the products apart less that of the surface before the step. It's negative where the step releases energy. The surface after was relaxed from this path's end, and may not be in its lowest form.", "eV": {"r²SCAN+rVV10": 0.04, "HSE06-D3(BJ)": 0.04, "rev-vdW-DF2": 0.08, "RPBE": -0.57, "ωB97M-V on a cluster": -0.07}, "agreement": "The slab's 3 methods with dispersion agree on the sign, and span 0.04 eV. RPBE, without dispersion, has the opposite sign to r²SCAN+rVV10. ωB97M-V on a cluster has the opposite sign to r²SCAN+rVV10.", "zero_point_term_to_add_eV": {"r²SCAN+rVV10": 0.01}}, {"quantity": "reaction energy to the lowest product found", "definition": "The same equation's energy, to the lowest product of a separate search over sites and conformers, which a learned potential proposed and DFT relaxed. No path to that product was calculated. This case's series take this value. Its route or site, before it relaxed: at an OH bonded to one Si, with that group's own hydrogen. In it O105 is bonded to Si82 and Sn112; Sn112 is bonded to O98, O105, N132 and N123.", "eV": {"r²SCAN+rVV10": -0.09, "HSE06-D3(BJ)": -0.09, "rev-vdW-DF2": -0.05, "RPBE": -0.71}, "agreement": "The slab's 3 methods with dispersion agree on the sign, and span 0.04 eV. RPBE, without dispersion, has the same sign as r²SCAN+rVV10."}, {"quantity": "reaction energy before anything leaves", "definition": "The energy of the path's end less that of the surface before the step.", "eV": {"r²SCAN+rVV10": -0.27, "HSE06-D3(BJ)": -0.07, "rev-vdW-DF2": -0.16, "RPBE": 0.17, "ωB97M-V on a cluster": -0.27}, "agreement": "The slab's 3 methods with dispersion agree on the sign, and span 0.20 eV, or 74% of r²SCAN+rVV10's value. RPBE, without dispersion, has the opposite sign to r²SCAN+rVV10.", "zero_point_term_to_add_eV": {"r²SCAN+rVV10": 0.1}}, {"quantity": "desorption energy of what leaves", "definition": "The energy of the products apart less that of the path's end. It includes the surface's relaxation afterwards, and no barrier to it was searched for.", "eV": {"r²SCAN+rVV10": 0.32, "HSE06-D3(BJ)": 0.12, "rev-vdW-DF2": 0.23, "RPBE": -0.73, "ωB97M-V on a cluster": 0.21}, "agreement": "The slab's 3 methods with dispersion agree on the sign, and span 0.20 eV, or 62% of r²SCAN+rVV10's value. RPBE, without dispersion, has the opposite sign to r²SCAN+rVV10.", "zero_point_term_to_add_eV": {"r²SCAN+rVV10": -0.09}}], "notes": ["No rate is given, since the barrier or the vibrations that were calculated don't support one.", "HSE06-D3(BJ)'s exact exchange is on VASP's coarser grid (PRECFOCK = Fast). "], "states": {"about": "All of these are r²SCAN+rVV10's, unless a key names another method. An atom's number is its place in the cell, and a bonded neighbour is any atom within about 1.3 times the sum of the covalent radii, which at a saddle can be a mere contact. Energies count from the surface before the step, with any arriving gas far away. An imaginary wavenumber is from DFT's curvature along a direction that the optimiser's model gave, so its size is roughly a lower limit. A slab's gap and edges are those of the whole thin slab at its k-points, surface states and underside included, so they aren't the material's own. Where a molecule has no bound empty level, its LUMO is a state of its box. The dipole is the whole cell's, and is positive where its positive end is on top. Bader's charges are from VASP's smooth valence density, in basins that critic2 found, and in tests lay up to 0.23 e from those of our DFT code (about 6% of Si's, and 10% of H's). ", "in_order": [{"state": "the surface before the step", "is": "a minimum", "energy_eV": 0.0, "lengths_Å": {"H109–N132": 4.1, "Sn112–O105": 3.84, "O105–H109": 1.01, "Sn112–N132": 2.01}, "bonded_neighbours_Å": {"O105": "H109 1.01, Si82 1.61", "H109": "O105 1.01", "Sn112": "O98 1.95, N132 2.01, N123 2.04, N114 2.07", "N132": "C133 1.45, C131 1.45, Sn112 2.01"}, "bader_charges_e": {"O105": -1.51, "H109": 0.66, "Sn112": 2.16, "N132": -1.28}, "gap_eV": {"r²SCAN+rVV10": 3.48, "HSE06-D3(BJ)": 4.55}, "band_edges_from_the_vacuum_eV": {"r²SCAN+rVV10": {"highest_filled": -5.1, "lowest_empty": -1.63}, "HSE06-D3(BJ)": {"highest_filled": -5.78, "lowest_empty": -1.24}}, "dipole_e_Å": 0.83}, {"state": "the path's start", "is": "a minimum", "energy_eV": 0.06, "lengths_Å": {"H109–N132": 1.07, "Sn112–O105": 3.56, "O105–H109": 1.54, "Sn112–N132": 2.19}, "other_bonds_since_the_reactants": "O104–Sn112 formed"}, {"state": "the saddle", "is": "a saddle", "energy_eV": 0.09, "lengths_Å": {"H109–N132": 1.05, "Sn112–O105": 3.03, "O105–H109": 1.63, "Sn112–N132": 2.2}, "angles_deg": {"O105–H109–N132": 149, "Sn112–N132–H109": 96, "H109–O105–Sn112": 57, "N132–Sn112–O105": 57}, "bonded_neighbours_Å": {"O105": "Si82 1.57", "H109": "N132 1.05", "Sn112": "O98 1.97, N123 2.02, N114 2.04, N132 2.20", "N132": "H109 1.05, C133 1.47, C131 1.47, Sn112 2.20"}, "bader_charges_e": {"O105": -1.55, "H109": 0.56, "Sn112": 2.22, "N132": -1.26}, "gap_eV": {"r²SCAN+rVV10": 2.89, "HSE06-D3(BJ)": 3.89}, "dipole_e_Å": 0.76}, {"state": "the path's end", "is": "a minimum", "energy_eV": -0.27, "lengths_Å": {"H109–N132": 1.02, "Sn112–O105": 2.13, "O105–H109": 2.41, "Sn112–N132": 2.25}, "bonded_neighbours_Å": {"O105": "Si82 1.60, Sn112 2.13", "H109": "N132 1.02", "Sn112": "O98 2.01, O105 2.13, N114 2.04, N123 2.06, N132 2.25", "N132": "H109 1.02, C133 1.48, C131 1.48, Sn112 2.25"}, "bader_charges_e": {"O105": -1.51, "H109": 0.46, "Sn112": 2.3, "N132": -1.19}, "gap_eV": {"r²SCAN+rVV10": 2.97, "HSE06-D3(BJ)": 3.93}, "dipole_e_Å": 0.57}, {"state": "the surface after the step", "is": "a minimum", "lengths_Å": {"Sn112–O105": 1.96}, "bonded_neighbours_Å": {"O105": "Si82 1.61, Sn112 1.96", "Sn112": "O105 1.96, O98 1.97, N114 2.00, N123 2.05"}, "bader_charges_e": {"O105": -1.46, "Sn112": 2.29}, "gap_eV": {"r²SCAN+rVV10": 3.36, "HSE06-D3(BJ)": 4.42}, "band_edges_from_the_vacuum_eV": {"r²SCAN+rVV10": {"highest_filled": -5.47, "lowest_empty": -2.11}, "HSE06-D3(BJ)": {"highest_filled": -6.17, "lowest_empty": -1.74}}, "dipole_e_Å": 0.5}, {"state": "the leaving gas", "is": "a molecule of C₂H₇N", "lengths_Å": {"H109–N132": 1.01}, "bonded_neighbours_Å": {"H109": "N132 1.01", "N132": "H109 1.01, C133 1.45, C131 1.45"}, "bader_charges_e": {"H109": 0.39, "N132": -1.14}, "homo_lumo_gap_eV": {"r²SCAN+rVV10": 5.13, "HSE06-D3(BJ)": 5.61}}]}, "structures": {"about": "Positions in Å of the reacting groups and the atoms that hold them, with the vacuum along +z. The slab is periodic in its plane, so two bonded atoms may be printed a cell apart. The minima and saddles are r²SCAN+rVV10's.", "the path's start": "Si82 3.22 2.79 12.83; O98 3.55 -1.34 13.82; O104 6.69 -1.32 14.02; O105 2.76 2.09 14.15; H109 2.74 1.11 15.34; Sn112 4.61 -0.70 15.36; N114 5.84 0.76 16.04; N123 4.63 -2.32 16.55; C131 1.57 -0.50 15.90; N132 2.79 0.32 16.05; C133 2.90 0.85 17.42; H134 1.44 -0.76 14.85; H135 0.70 0.07 16.23; H136 1.66 -1.42 16.49; H137 3.79 1.48 17.50; H138 2.99 0.02 18.13; H139 2.01 1.43 17.66", "the saddle": "Si82 3.26 2.74 12.80; O98 3.44 -1.30 13.84; O104 6.66 -1.23 14.07; O105 2.93 1.93 14.11; H109 2.47 1.19 15.49; Sn112 4.42 -0.43 15.32; N114 5.66 1.01 16.05; N123 4.56 -2.01 16.57; C131 1.40 -0.52 15.97; N132 2.55 0.38 16.15; C133 2.68 0.83 17.55; H134 1.26 -0.72 14.91; H135 0.49 -0.06 16.37; H136 1.59 -1.46 16.49; H137 3.53 1.51 17.63; H138 2.85 -0.03 18.19; H139 1.76 1.34 17.87", "the path's end": "Si82 3.29 2.62 12.75; O98 3.26 -1.12 13.71; O104 6.89 -1.16 14.19; O105 2.93 1.76 14.05; H109 1.27 1.05 15.65; Sn112 3.80 0.17 15.16; N114 4.96 1.55 16.12; N123 4.25 -1.40 16.42; C131 0.97 -0.96 15.79; N132 1.75 0.26 16.09; C133 1.82 0.50 17.55; H134 0.84 -1.04 14.71; H135 -0.01 -0.91 16.27; H136 1.53 -1.82 16.15; H137 2.40 1.40 17.74; H138 2.32 -0.35 18.01; H139 0.81 0.61 17.97"}, "notes_on_the_results": {"doubts": ["At the path's start O105–H109 parted already. No saddle was located for that, and one may lie higher."]}, "run_times": ["search for the lowest product with the learned potential PET-MAD and D3(BJ), 2 runs (139 to 149 atoms): 613 to 1,424 s each on 16 vCPUs (AMD EPYC, Intel Xeon).", "first guesses at the step's saddles with the learned potential PET-MAD and D3(BJ), 2 runs (139 to 149 atoms): 650 to 914 s each on 16 vCPUs (AMD EPYC).", "relaxations with a learned potential, and not DFT, 2 runs (129 to 139 atoms): 23 to 63 s each on one shared H100.", "checks of the proposed structures with the learned potential PET-MAD and D3(BJ), 3 runs (139 to 149 atoms): 58 to 264 s each on 8 vCPUs (AMD EPYC).", "search for the step's paths with the learned potential PET-MAD and D3(BJ) (139 atoms): 5,249 s on 16 vCPUs (AMD EPYC).", "searches for saddles and their ends with a learned potential, and not DFT, 3 runs (139 atoms): 11 to 182 s each on one shared H100.", "single points of a molecule or a capped cluster in HSE06-D3(BJ), ωB97M-V, r²SCAN+rVV10, in a triple-zeta basis, in PySCF, 3 runs (30 atoms): 229 to 247 s each on 16 vCPUs (Intel Xeon).", "single points of a molecule or a capped cluster in HSE06-D3(BJ), ωB97M-V, r²SCAN+rVV10, in a triple-zeta basis, in PySCF, 2 runs (10 to 20 atoms): 36 to 217 s each on 8 vCPUs (AMD EPYC)."]}